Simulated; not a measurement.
{"formula": "NbP2Se6", "space_group": "P1", "property": "infrared spectrum", "method": {"name": "r²SCAN+rVV10, from the harmonic vibrations at Γ and the Born charges, with those charges from Berry phases, and with the electronic permittivity in HSE06", "program": "dft", "known_error": "In our tests of r²SCAN on 200 measured infrared and Raman lines of 41 crystals, half of the frequencies were within 1.6% and nine in ten within 7%, soft ones worst, but no intensity was compared with a measurement; none of those tests was on a magnet."}, "notes": ["In our tests HSE06's electronic permittivity was 5% below the measured one in MnO, and 7 to 25% below PBEsol+U's in four oxides.", "By symmetry, the optical modes are 24A, seen in both Raman and infrared spectra.", "Only a few kinds of bond are examined in naming a mode's motion, so it may also stretch others.", "The lines are at their harmonic, transverse frequencies. Stability away from Γ wasn't calculated. Intensities are areas, averaged over directions and for a mole of the formula as it's written. A relative one has the largest as 100. Only the main shares of the kinetic energy are given.", "The remaining notes are on the crystal's structure and ground state.", "Without a U, the gap in r²SCAN+rVV10 of a compound with moments on an open d shell can be several times too narrow.", "r²SCAN+rVV10 can choose the wrong magnetic order, or give one to a crystal that really has none."], "caution": "The crystal's structure or ground state is in some doubt; see the notes after the results.", "structure": {"cell": {"a": 6.322, "b": 6.403, "c": 7.506, "alpha": 65.15, "beta": 65.25, "gamma": 60.44}, "sites": [["Nb", "1a", 0, 0, 0], ["P", "1a", 0.6291, 0.5879, 0.1646], ["P", "1a", 0.7304, 0.6987, 0.8297], ["Se", "1a", 0.0848, 0.3825, 0.7405], ["Se", "1a", 0.2516, 0.8746, 0.2546], ["Se", "1a", 0.4156, 0.7461, 0.7475], ["Se", "1a", 0.6155, 0.2143, 0.2565], ["Se", "1a", 0.796, 0.0425, 0.7402], ["Se", "1a", 0.9247, 0.5764, 0.2484]], "relaxed_in": "r²SCAN+rVV10", "starting_structure": "a calculated one from the Alexandria database"}, "values": {"infrared_active_lines": 24, "strongest_line_cm-1": 443, "its_intensity_km_per_mol": 788, "total_intensity_km_per_mol": 2890, "highest_polar_longitudinal_frequency_cm-1": 499, "lines": [{"frequency_cm-1": 63, "symmetry": "A", "relative_intensity": 0, "raman_active": true, "kinetic_energy": "Se 90%", "motion": "turns P₂Se₆ groups"}, {"frequency_cm-1": 66, "symmetry": "A", "relative_intensity": 0, "raman_active": true, "kinetic_energy": "Se 96%"}, {"frequency_cm-1": 71, "symmetry": "A", "relative_intensity": 0, "raman_active": true, "kinetic_energy": "Se 96%"}, {"frequency_cm-1": 79, "symmetry": "A", "relative_intensity": 1, "raman_active": true, "kinetic_energy": "Se 98%", "motion": "bends P₂Se₆ groups"}, {"frequency_cm-1": 83, "symmetry": "A", "relative_intensity": 15, "raman_active": true, "kinetic_energy": "Se 77%, Nb 20%"}, {"frequency_cm-1": 100, "symmetry": "A", "relative_intensity": 2, "raman_active": true, "kinetic_energy": "Se 96%", "motion": "bends P₂Se₆ groups"}, {"frequency_cm-1": 124, "symmetry": "A", "relative_intensity": 7, "raman_active": true, "kinetic_energy": "Se 83%", "motion": "bends P₂Se₆ groups"}, {"frequency_cm-1": 124, "symmetry": "A", "relative_intensity": 3, "raman_active": true, "kinetic_energy": "Se 85%", "motion": "bends P₂Se₆ groups"}, {"frequency_cm-1": 134, "symmetry": "A", "relative_intensity": 0, "raman_active": true, "kinetic_energy": "Se 62%, P 21%, Nb 16%", "motion": "bends P₂Se₆ groups"}, {"frequency_cm-1": 140, "symmetry": "A", "relative_intensity": 3, "raman_active": true, "kinetic_energy": "Se 63%, P 21%, Nb 16%", "motion": "bends P₂Se₆ groups"}, {"frequency_cm-1": 141, "symmetry": "A", "relative_intensity": 0, "raman_active": true, "kinetic_energy": "Se 83%", "motion": "bends P₂Se₆ groups"}, {"frequency_cm-1": 166, "symmetry": "A", "relative_intensity": 0, "raman_active": true, "kinetic_energy": "Se 96%", "motion": "bends P₂Se₆ groups"}, {"frequency_cm-1": 167, "symmetry": "A", "relative_intensity": 2, "raman_active": true, "kinetic_energy": "Se 93%", "motion": "bends P₂Se₆ groups"}, {"frequency_cm-1": 174, "symmetry": "A", "relative_intensity": 3, "raman_active": true, "kinetic_energy": "Se 93%", "motion": "bends P₂Se₆ groups"}, {"frequency_cm-1": 196, "symmetry": "A", "relative_intensity": 65, "raman_active": true, "kinetic_energy": "Se 58%, Nb 41%", "motion": "stretches Nb–Se"}, {"frequency_cm-1": 207, "symmetry": "A", "relative_intensity": 48, "raman_active": true, "kinetic_energy": "Nb 60%, Se 39%", "motion": "stretches Nb–Se"}, {"frequency_cm-1": 215, "symmetry": "A", "relative_intensity": 1, "raman_active": true, "kinetic_energy": "Se 97%"}, {"frequency_cm-1": 220, "symmetry": "A", "relative_intensity": 14, "raman_active": true, "kinetic_energy": "Se 56%, Nb 42%", "motion": "stretches Nb–Se"}, {"frequency_cm-1": 300, "symmetry": "A", "relative_intensity": 4, "raman_active": true, "kinetic_energy": "P 53%, Se 37%", "motion": "stretches P–Se symmetrically"}, {"frequency_cm-1": 409, "symmetry": "A", "relative_intensity": 69, "raman_active": true, "kinetic_energy": "P 80%, Se 20%", "motion": "stretches P–Se antisymmetrically"}, {"frequency_cm-1": 411, "symmetry": "A", "relative_intensity": 18, "raman_active": true, "kinetic_energy": "P 83%, Se 15%", "motion": "stretches P–Se antisymmetrically"}, {"frequency_cm-1": 443, "symmetry": "A", "relative_intensity": 100, "raman_active": true, "kinetic_energy": "P 80%, Se 20%", "motion": "stretches P–Se antisymmetrically"}, {"frequency_cm-1": 444, "symmetry": "A", "relative_intensity": 9, "raman_active": true, "kinetic_energy": "P 84%, Se 15%", "motion": "stretches P–Se antisymmetrically"}, {"frequency_cm-1": 499, "symmetry": "A", "relative_intensity": 2, "raman_active": true, "kinetic_energy": "P 97%"}]}, "ground_state": {"method": "r²SCAN+rVV10", "program": "dft", "energy_above_hull_meV_per_atom": 41, "magnetic_order": "ferromagnetic", "kind_of_order_is_decided_in_this_method": false}, "notes_on_the_results": {"notes": ["The Born charges, as means over directions and each element's atoms, are 3.89 for Nb, 2.25 for P and −1.40 for Se. A line's dipole needn't follow from the mean Born charges, since their principal values run from 2.56 to 5.37 for Nb, from 0.08 to 3.67 for P and from −3.52 to −0.17 for Se.", "The remaining notes are on the crystal's structure and ground state.", "The crystal's relaxation began in space group R3 with 9 atoms in the primitive cell, and didn't keep that symmetry.", "The magnetic order is undecided, since an order that lay near or below parallel spins in rougher runs has no final run on this structure."]}, "run_times": {"this_property": ["r²SCAN+rVV10 finite-difference Γ-point phonons with their ground state (9 atoms, 180 k-points, spin-polarised): 25 min on 16 vCPUs (Intel Xeon).", "r²SCAN+rVV10 single point with Berry-phase polarisation, 55 runs (9 atoms, 180 k-points, spin-polarised): 22 to 58 s each on 16 vCPUs (Intel Xeon), summing to 36 min.", "HSE06 single point (9 atoms, 48 k-points, spin-polarised): 70 s on 16 vCPUs (Intel Xeon).", "HSE06 DFPT permittivity and Born charges with their ground state (9 atoms, 48 k-points, further k-points of its own for the field's response, spin-polarised): 29 min on 32 vCPUs (Intel Xeon).", "Together these used 32 vCPU-hours."]}}